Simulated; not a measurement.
{"formula": "GdVO4", "space_group": "I4_1/a", "property": "band gap and magnetic moments under pressure", "method": {"name": "r²SCAN, from cells of slightly less and more volume with the shape and atoms relaxed, at 0 K", "program": "dft", "known_error": "In our tests of r²SCAN on nine mostly stiff crystals without moments, the gap's dE/d ln V was on average 1.0 eV from the measured one and its dE/dP 7 meV per GPa, though a soft crystal's error per GPa can be many times that, and those tests say nothing of a magnet's slopes."}, "notes": ["The remaining notes are on the crystal's structure and ground state.", "In a wide-gap oxide of Ti, V, Nb, Ta, Mo or W, the gap in r²SCAN is typically 0 to 15% below the measured edge of absorption, by our tests.", "r²SCAN can choose the wrong magnetic order, or give one to a crystal that really has none."], "caution": "Some of these results are doubtful; see the notes after them.", "structure": {"origin_choice": 2, "cell": {"a": 5.071, "c": 11.372}, "sites": [["Gd", "4a", 0, 0.25, 0.125], ["V", "4b", 0, 0.25, 0.625], ["O", "16f", 0.1408, 0.0016, 0.2952]], "relaxed_in": "r²SCAN", "starting_structure": "a guess, made by putting other elements into a known structure and scaling its cell"}, "values": {"gap_slope_with_pressure_meV_per_GPa": 4.9, "gap_slope_with_log_volume_eV": -0.74, "least_direct_gap_slope_with_log_volume_eV": -0.74, "log_moment_slope_with_log_volume": 0.02, "hydrostatic_bulk_modulus_GPa": 151}, "measured": ["Measured on GdVO4 (I41/amd): bulk modulus 114.6 GPa (powder, ultrasonic measurements)."], "ground_state": {"method": "r²SCAN", "program": "dft", "energy_above_hull_meV_per_atom": 22, "band_gap_eV": 3.26, "magnetic_order": "antiferromagnetic"}, "notes_on_the_results": {"notes": ["With 2% less and more volume (steps of 0.02 in ln V), and the shape and atoms relaxed, in the same magnetic order, the pressure changes by +3.15 and −2.88 GPa, which is a bulk modulus of 151 GPa. Each 1% of volume changes a by 0.29% and c by 0.42%.", "The r²SCAN gap changes by +15 meV when squeezed and by −15 meV when stretched, so dE/d ln V is −0.74 eV and dE/dP is 4.9 meV per GPa.", "The gap stays direct, so the least direct gap has nearly the same slope.", "The integral of the spin density's size, which is 1.18 μB per atom, changes by −0.04% when squeezed and by +0.04% when stretched, so d ln m/d ln V is 0.02.", "A slope of under 1 eV in the volume is within the method's error, so even its sign is unsure.", "The remaining notes are on the crystal's structure and ground state.", "The crystal's relaxation began in space group C2/c with 12 atoms in the primitive cell, and ended within 0.03 Å of the higher symmetry of space group I4_1/a.", "The crystal lies 22 meV per atom above another structure of this formula, a measured one (COD 1527824) in space group I4_1/amd."]}, "run_times": {"this_property": ["r²SCAN relaxation in a fixed cell, 5 runs (12 atoms, 256 k-points, spin-polarised): from 14 s (1 step) to 27 s (3 steps) on 16 vCPUs (AMD EPYC), summing to 1.7 min.", "r²SCAN single point with band energies, 3 runs (12 atoms, 256 k-points, bands at 24 k-points, spin-polarised): 13 to 15 s each on 16 vCPUs (AMD EPYC), summing to 42 s.", "Together these used 39 vCPU-minutes."]}}